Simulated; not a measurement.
{"formula": "Sc4CoPt3", "space_group": "Pmmm", "property": "magnetic ground state among collinear orders", "method": {"name": "r²SCAN", "program": "dft", "known_error": "On metals of V to Ni other than oxides and halides in our tests, it told rightly whether a magnet has a net moment or is an antiferromagnet in 82 of 96, made strong magnets' net moments 14% too large on average, and gave moments to 13 of 22 that have no magnetic order. Its competing phases and elements may have used one too. Put on one zero, their energies agreed within 0.13 meV per atom in nine of ten, but about one magnetic run in fifty ended in another state."}, "notes": ["The moments are spins alone, and a site's is that within a sphere whose radius is about 0.4 of its atom's shortest bond.", "A label such as Sc1 counts that element's sites, in the structure's order.", "The values with spin–orbit coupling rest on a further run, with no atom moved and the spins started along c. All the others leave it out.", "r²SCAN puts the magnetic metals Cr, Fe and Co too low in energy beside many of their compounds, so one that has been made can seem unstable, most of all where that element is among its competing phases.", "Plain r²SCAN's moments in the antiferromagnetic metals that we tested were about right where the measured ones are large, but 1 to 2 μB too high where those are about 2 μB or less. Plain r²SCAN also gives moments, small or large, to many metals that have no magnetic order."], "caution": "Some of these results are doubtful; see the notes after them.", "values": {"magnetic_order": "antiferromagnetic", "kind_of_order_is_decided_in_this_method": true, "net_moment_μB_per_formula_unit": 0.0, "site_moments_μB": {"Sc1": [0.14, -0.14], "Sc3": [0.09, -0.09], "Co": [1.63, -1.63], "Pt2": [0.09, -0.09]}, "with_spin_orbit": {"sizes_of_spin_moments_μB": {"Co": 1.64}}, "without_it_on_the_same_k_points": {"sizes_of_spin_moments_μB": {"Co": 1.63}}, "list_of_orders": [{"order": "the ground state's order (spins opposed in none of the Co–Co pairs at 3.35 Å, none at 4.54 Å and all at 9.08 Å)", "energy_meV_per_magnetic_atom": -59}, {"order": "spins opposed in none of the Co–Co pairs at 3.35 Å, all at 4.54 Å and all at 9.08 Å", "energy_meV_per_magnetic_atom": -45}, {"order": "spins opposed in half of the Co–Co pairs at 3.35 Å, all at 4.54 Å and all at 9.08 Å", "energy_meV_per_magnetic_atom": -8.5}, {"order": "spins opposed in all of the Co–Co pairs at 3.35 Å, all at 4.54 Å and all at 9.08 Å", "energy_meV_per_magnetic_atom": -1.1}, {"order": "parallel spins", "energy_meV_per_magnetic_atom": 0}]}, "structure": {"cell": {"a": 3.316, "b": 4.565, "c": 9.122}, "sites": [["Sc", "1a", 0, 0, 0], ["Sc", "1c", 0, 0, 0.5], ["Sc", "2r", 0, 0.5, 0.2436], ["Co", "1f", 0.5, 0.5, 0], ["Pt", "1h", 0.5, 0.5, 0.5], ["Pt", "2s", 0.5, 0, 0.2494]], "relaxed_in": "r²SCAN", "starting_structure": "a calculated one from the Alexandria database"}, "ground_state": {"method": "r²SCAN", "program": "dft", "energy_above_hull_meV_per_atom": 8}, "notes_on_the_results": {"notes": ["By their coarse meshes of k-points, the list's energies can be several meV off.", "Spins are parallel out to 8.05 Å, and opposed in half of the Co–Co pairs at 9.13 Å and in half at 9.71 Å. The spins form alternating (001) layers, 9.1 Å apart.", "This is the lowest state found from 11 collinear starts. The list's distances and energies, per Co, are from rougher runs with fewer k-points, on the structure relaxed from parallel spins. With the two compared states relaxed and with the full k-points, this state lies 60 meV per Co below parallel spins. The list leaves out further states, from +3.3 up."]}}